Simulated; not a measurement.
{"formula": "AlSiTe3", "space_group": "P-31m", "property": "electronic permittivity and Born charges", "method": {"name": "HSE06 perturbation theory, with the ions held, on the structure from r²SCAN+rVV10", "program": "dft", "known_error": "In our tests of HSE06 on 19 crystals without moments, the electronic permittivity was typically 2% from the measured one, and at worst 35% too low."}, "notes": ["The indices and the reflectance, at normal incidence, hold well below the gap and above the vibrations, and the polarisability is by Clausius and Mossotti's relation. A single permittivity is a mean over directions, and the single index and the reflectance follow from the mean electronic permittivity. The principal indices are listed lowest first, and the birefringence is their spread.", "Tensors have x along a and y in the plane of a and b, and a Born tensor is that of the atom at its site's listed position, with a row for each direction of the field.", "The structure's stability wasn't tested in HSE06.", "The values leave out spin–orbit coupling.", "The remaining notes are on the crystal's structure and ground state.", "The gap in r²SCAN+rVV10 is typically 20 to 30% too narrow, by our tests.", "With spin–orbit coupling a gap in r²SCAN+rVV10 is usually too narrow, so it needn't be nearer the real one than the gap without."], "caution": "Some of these results are doubtful; see the notes after them.", "structure": {"cell": {"a": 6.863, "c": 7.15}, "sites": [["Al", "2c", "1/3", "2/3", 0], ["Si", "2e", 0, 0, 0.1595], ["Te", "6k", 0.3541, 0, 0.2475]], "relaxed_in": "r²SCAN+rVV10", "starting_structure": "a calculated one from the Materials Project"}, "values": {"electronic_permittivity": 9.16, "refractive_index": 3.03, "principal_refractive_indices": [2.481, 3.265, 3.265], "birefringence": 0.784, "reflectance_below_the_gap": 0.253, "electronic_polarisability_Å3_per_formula_unit": 25.5, "electronic_permittivity_tensor": [[10.7, 0, 0], [0, 10.7, 0], [0, 0, 6.15]], "born_charges_e": [{"site": "Al", "mean": 3.11, "tensor": [[3.82, 0, 0], [0, 3.82, 0], [0, 0, 1.69]]}, {"site": "Si", "mean": 1.46, "tensor": [[2.05, 0, 0], [0, 2.05, 0], [0, 0, 0.28]]}, {"site": "Te", "mean": -1.52, "tensor": [[-2.09, 0, 0.42], [0, -1.82, 0], [0.15, 0, -0.66]]}]}, "ground_state": {"method": "r²SCAN+rVV10", "program": "dft", "energy_above_hull_meV_per_atom": 0, "magnetic_order": "none"}, "notes_on_the_results": {"notes": ["Where the gap without exact exchange is narrow or closed, as it is here, HSE06's electronic permittivity can be far off."]}, "run_times": {"this_property": ["HSE06 single point (10 atoms, 3×3×3 k-mesh): 7 s on 16 vCPUs (AMD EPYC).", "HSE06 DFPT permittivity and Born charges with their ground state (10 atoms, 3×3×3 k-mesh, 6×6×6 k-mesh for the field's response in a reduced basis, 8×8×8 k-mesh for the sum of the electric susceptibility, 2×2×2 k-mesh for the exact exchange in that response): 13 min on 32 vCPUs (Intel Xeon).", "Together these used 6.8 vCPU-hours."]}}